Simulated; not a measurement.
{"formula": "Sc4Ta2Ga3C3", "space_group": "C2/c", "property": "Bader charges", "method": {"name": "r²SCAN, with Bader's analysis of the density", "program": "our DFT code", "known_error": "In our tests on over 100 crystals, our DFT code's and VASP's mean charges of an element differed by 0.01 e in the median, and by about 0.3 e at most, in perchlorates, where our DFT code's match a calculation with all the electrons."}, "notes": ["A Bader charge is not an oxidation state: in a salt it's usually smaller, and in an alloy it also counts how the atoms share the space.", "Our own script averages the atoms' charges, and gives any maximum of the density on a bond between two like atoms of a non-metal or metalloid to those atoms.", "Electrons between the atoms, as in an electride, count as an atom's unless the density has a maximum there.", "The values leave out spin–orbit coupling."], "values": {"mean_charges_e": {"Sc": 1.62, "Ta": 1.44, "Ga": -1.04, "C": -2.09}, "mean_basin_volumes_Å3": {"Sc": 10.7, "Ta": 14.5, "Ga": 24.7, "C": 14.8}}, "structure": {"cell": {"a": 9.791, "b": 5.649, "c": 14.167, "beta": 103.82}, "sites": [["Sc", "8f", 0.1155, 0.0749, 0.0954], ["Sc", "8f", 0.2133, 0.0892, 0.4047], ["Ta", "8f", 0.0611, 0.4123, 0.922], ["Ga", "4e", 0, 0.8595, 0.25], ["Ga", "8f", 0.137, 0.4472, 0.2483], ["C", "4c", 0.25, 0.25, 0], ["C", "8f", 0.0788, 0.2635, 0.5]], "relaxed_in": "r²SCAN", "starting_structure": "a calculated one from the Open Quantum Materials Database"}, "ground_state": {"method": "r²SCAN", "program": "our DFT code", "energy_above_hull_meV_per_atom": 25, "magnetic_order": "none"}, "run_times": {"this_property": ["Our DFT code, r²SCAN single point with Bader charges (24 atoms, 243 k-points): 34 s on 16 vCPUs (AMD EPYC)."]}}